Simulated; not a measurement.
{"what": "Modifying a surface, as before an etch: added HBr, on bare anatase TiO₂(101)", "coverage": "3 HBr molecules in the cell, which is 2.6 per nm², or 1/2 for each (1×1) cell of the unreconstructed face", "series": "The coverage changes, through 1, 2, 3, 4, 6 and 9 in the cell.", "method": "Plane-wave PAW DFT in our DFT code, with a smooth cutoff centred on 570 eV, a Γ-centred 2×2 mesh, a dipole correction, and Gaussian smearing of 0.02 eV, extrapolated to zero. Slabs and gases were relaxed in r²SCAN+rVV10. RPBE, rev-vdW-DF2 and HSE06 are single points on the r²SCAN+rVV10 structures and lattice, and of those only rev-vdW-DF2 has dispersion. The cell keeps the untreated lattice, so a modified layer can be strained. Energies have no zero-point, thermal or spin–orbit terms, and none is a barrier. Each slab's energy had a search for lower electronic states, spin-polarised ones included (a lighter one in HSE06). Each gas is the lowest of a few shapes, in each functional's own lowest spin, which needn't be the measured ground state.", "starting_surface": "Ti₄₈O₉₆, over 116.0 Å². The slab was cut from the bulk crystal, with 4 corrugated layers, of which the lowest is held. Its back is bare and relaxed.", "search": "Basin hopping with short anneals, on the learned potentials PET-MAD-XS and PET-MAD-S (1.6), which have no spin, tried 7,712 structures, with the added atoms on the surface, in its bonds and beneath it. The lowest structures with other added elements were also tried here, first on a learned potential. The surface's own atoms could move, but none was added or lost. A structure didn't count if a molecule had come off (but for a hydride that hydrogen bonds hold), if two like added atoms had bonded, if one lay among the held atoms, or if it stood over 6 Å above the starting top. DFT calculated 16 of them and relaxed 12, with PET-MAD-S choosing the optimiser's steps. The lowest in this cell needn't be the real surface's form, nor one that it can reach.", "known_errors": "This surface's values haven't been checked against measurements. On elemental metals, r²SCAN+rVV10 overbound 14 measured adatoms by a mean 12% of their bonds (0.41 eV), and RPBE erred by 5%. Against nine measured enthalpies of reactions among main-group gases, the bare electronic energies were off by a mean 2% (0.16 eV) in r²SCAN+rVV10, 8% in RPBE, 5% in rev-vdW-DF2 and 2% in HSE06. Against four of tungsten's fluorides, which also lack spin–orbit coupling, r²SCAN+rVV10 overbound by a mean 7% (0.9 eV). Removal energies haven't been checked against measurements, and aren't etch rates. They can jump by several eV between coverages, with how well the hole heals. Of about 1,600 whose remaining atoms another calculation also reached, a fifth were over 10% lower with the rest in its lowest known form. RPBE's removal energies can be far below the others'. In one test each on Si, TiN and HfO₂, relaxing the slabs in RPBE at its own volume raised them by 1, 5 and 19% (up to 0.65 eV), which closed under a fifth of that difference. A second search, twice as hard and from another seed, ended over 0.05 eV a cell above or below the first in 3 of 78 plain overlayers, and in 33 of 76 rebuilt layers. Those 33 differed by a median 3% of the mean reaction energy (0.04 eV), and four by over 10%. On the same structures and one k-point, VASP differed from our DFT code by a mean 0.7% in both 173 reaction energies (0.01 eV) and 100 removal energies (0.03 eV).", "lowest_structure_in_r²SCAN+rVV10": "The added atoms lie on the surface, and break none of its back bonds. Still whole: 0 of the 3 HBr.", "reaction_energies_eV (negative is downhill)": [{"reaction": "HBr(g) → HBr(surface, split or whole)", "mean_from_the_starting_surface": {"r²SCAN+rVV10": -1.28, "RPBE": -0.48, "rev-vdW-DF2": -1.06, "HSE06": -0.97}, "methods_on_its_sign": "they agree", "mean_from_2_to_3_in_the_cell": {"r²SCAN+rVV10": -1.32, "RPBE": -0.46, "rev-vdW-DF2": -1.1, "HSE06": -0.97}}], "taking_off_an_atom": {"about": "The energy to take one atom of the surface into the gas, alone or with ligands from within 5 Å. PET-MAD-S ranked up to 12 unlike atoms that have enough within that reach, mostly with only their own and the nearest others, and DFT relaxed what the easiest of those left behind. That had no further search, so each value is an upper bound on its reaction's energy in this cell. A lone atom was taken from a modified site. Bonds and moves are net changes, since a like atom can drop into the hole. Only these products were tried.", "from_this_surface": [{"leaves_as": "H₂O(g)", "its_unpaired_electrons_in_r²SCAN+rVV10": 0, "energy_eV": {"r²SCAN+rVV10": 1.45, "RPBE": 0.6, "rev-vdW-DF2": 1.21, "HSE06": 1.2}, "methods_on_the_sign": "they agree", "bonds_cut": {"Ti–O": 2, "O–H": 1}, "net_bonds_gained_by_the_rest": {"Ti–Br": 1}, "its_ligands": "It had 1 of its 2 ligands, and took 1 from other atoms.", "atoms_tried": 8, "largest_move_of_the_rest_Å": 2.58}]}, "the_modified_layer": {"about": "All in r²SCAN+rVV10, as means over each group. For the surface's own atoms, two numbers are the values before and after the modification. Bonds are judged by distance. A back bond joins two of the starting surface's atoms, other than H and terminal groups, and counts as broken once it's 25% longer or another atom has gone into it. ICOHP (more negative for a stronger covalent bond, and not a bond energy) and the bond order ICOBI come from our DFT code's own, still provisional projection, and compare only between bonds of the same elements. Bader's charges are left out where their basins are in doubt. Löwdin's depend on the projection, and show only trends.", "added_atoms": [{"atoms": "3 Br, bonded to 1 Ti", "height_over_those_Å": 2.34, "Bader_charge_e": -0.54, "Löwdin_charge_e": -0.33, "Br–Ti": {"length_Å": 2.458, "range_Å": [2.43, 2.52], "ICOHP_eV": -3.69, "ICOBI": 0.86}}, {"atoms": "3 H, bonded to 1 O", "height_over_those_Å": 0.87, "Bader_charge_e": 0.63, "Löwdin_charge_e": 0.42, "H–O": {"length_Å": 0.968, "ICOHP_eV": -9.16, "ICOBI": 0.75}}], "lowest_and_highest_added_atom_over_the_starting_top_Å": [0.93, 1.72], "mean_distance_to_the_nearest_like_added_atom_Å": {"H": 3.79, "Br": 4.24}, "the_surface's_atoms": [{"atoms": "3 O, bonded to 1 H of the added atoms", "rise_Å": 0.07, "Bader_charge_e": [-1.04, -1.24], "change_of_Löwdin_charge_e": -0.12, "back_bonds_an_atom": {"before": 2.0, "kept": 2.0}, "kept_back_bonds": {"to": "Ti", "length_Å": [1.829, 1.985], "ICOHP_eV": [-5.92, -3.8], "ICOBI": [0.99, 0.535]}}, {"atoms": "3 Ti, bonded to 1 Br of the added atoms", "rise_Å": 0.26, "Bader_charge_e": [2.3, 2.31], "change_of_Löwdin_charge_e": -0.05, "back_bonds_an_atom": {"before": 5.0, "kept": 5.0}, "kept_back_bonds": {"to": "O", "length_Å": [1.912, 1.966], "ICOHP_eV": [-4.78, -4.01], "ICOBI": [0.746, 0.592]}}], "broken_back_bonds_in_the_cell": 0}, "levels_eV": {"about": "The edges are the highest filled and lowest empty levels on the mesh, from the vacuum over the top face. The whole slab's are often states of its untreated back, so the upper half's take only levels with a third or more of their weight above about the starting slab's middle, and can jump by 1 eV or more as a level crosses that share. They are a thin slab's, which may be surface states, and aren't the bulk's ionisation energy or electron affinity.", "edges": {"r²SCAN+rVV10": {"before": {"whole_slab": [-7.74, -5.0], "upper_half": [-7.74, -5.0]}, "after": {"whole_slab": [-7.33, -5.62], "upper_half": [-7.33, -5.62]}}, "HSE06": {"before": {"whole_slab": [-8.47, -4.59], "upper_half": [-8.47, -4.59]}, "after": {"whole_slab": [-7.79, -5.26], "upper_half": [-7.79, -5.26]}}}, "rise_of_the_vacuum_level_over_the_held_atoms'_potential": {"r²SCAN+rVV10": 0.65, "RPBE": 0.64, "rev-vdW-DF2": 0.53, "HSE06": 0.7}}, "other_structures": {"others_that_r²SCAN+rVV10_relaxed_to_within_0.01_to_0.2_eV_a_cell": 2, "some_with_other_sites_or_bonds (which needn't be the next lowest)": [{"r²SCAN+rVV10_energy_above_this_one_eV_a_cell": 0.44, "added_atoms": "3 Br bonded to 1 Ti; 3 H bonded to 1 O. Broken bonds of the surface's own: 1."}]}, "structure": {"about": "Relaxed in r²SCAN+rVV10, in Cartesian Å, and without its 102 deepest atoms.", "cell": [[11.325, 0.0, 0.0], [0.0, 10.247, 0.0], [0.0, 0.0, 32.0]], "added": ["Br 5.70 0.28 16.53", "Br 9.40 0.28 16.52", "Br 7.55 5.26 16.52", "H 7.56 8.32 15.76", "H 6.04 3.19 15.73", "H 9.06 3.19 15.73"], "others": ["O 5.74 2.86 14.87", "O 9.36 2.86 14.87", "O 7.55 7.97 14.86", "O 1.89 2.71 14.79", "O 3.77 7.87 14.77", "O 11.32 7.87 14.77", "Ti 5.65 0.97 14.20", "Ti 9.45 0.97 14.20", "O 1.89 5.71 14.18", "Ti 7.55 6.11 14.15", "O 0.04 0.61 14.07", "O 3.74 0.61 14.07", "O 5.62 5.76 14.07", "O 9.48 5.76 14.07", "O 7.55 0.66 13.98", "Ti 3.75 6.26 13.94", "Ti 0.02 6.26 13.93", "Ti 1.89 1.11 13.92", "Ti 1.89 3.88 13.38", "O 3.76 4.28 13.37", "O 0.01 4.28 13.37", "O 5.66 9.45 13.37", "O 9.44 9.45 13.36", "O 7.55 4.37 13.34", "Ti 3.75 9.02 13.34", "Ti 0.02 9.02 13.34", "O 1.89 9.38 13.34", "Ti 9.47 3.96 13.24", "Ti 5.63 3.96 13.24", "Ti 7.55 9.09 13.22", "O 5.60 2.12 12.56", "O 9.50 2.12 12.56", "O 7.55 7.22 12.55", "O 1.89 2.06 12.42", "O 3.72 7.17 12.41", "O 0.05 7.17 12.41", "O 9.44 4.30 11.36", "O 5.66 4.30 11.36", "O 7.55 9.40 11.35", "O 1.89 4.28 11.34", "O 3.78 9.38 11.32", "O 11.32 9.38 11.32"]}, "run_times": ["r²SCAN+rVV10 relaxation of the starting surface in our DFT code, with other functionals' single points (144 atoms): 764 s on 16 vCPUs (AMD EPYC).", "r²SCAN+rVV10 relaxations of a gas in our DFT code, with other functionals' single points, 2 runs (2 to 3 atoms): 320 to 800 s each on 8 vCPUs (AMD EPYC).", "relaxations with the treatment undone, on the learned potential PET-MAD-S (1.6): 70 s on 16 vCPUs (AMD EPYC 9755).", "HSE06 single points in our DFT code, from r²SCAN+rVV10's states, 2 runs (144 to 150 atoms): 64 to 106 s each on one H100.", "basin hopping on the learned potentials PET-MAD-XS and PET-MAD-S (1.6), 2 runs (150 atoms): 2,581 to 2,899 s each on 16 vCPUs (AMD EPYC).", "r²SCAN+rVV10 relaxations of a coverage's candidates in our DFT code, with other functionals' single points (150 atoms): 4,669 s on 16 vCPUs (AMD EPYC).", "relaxations with a learned potential, and not DFT (150 atoms): 2 s on one shared H100.", "r²SCAN+rVV10 relaxations of the surfaces that products leave behind, in our DFT code, with other functionals' single points (147 atoms): 1,496 s on 16 vCPUs (Intel Xeon)."]}